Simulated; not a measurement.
{"formula": "ErPt3", "space_group": "Pm-3m", "property": "relaxed structure and ground state", "method": {"name": "r²SCAN+rVV10", "program": "our DFT code", "spin_orbit_shift_from": {"band gap": "r²SCAN+SOC in VASP"}, "in_general": "The crystal is relaxed with density functional theory in our DFT code, a plane-wave PAW code, using r²SCAN+rVV10, with spin. That is r²SCAN, a meta-GGA functional, with the nonlocal rVV10 term for dispersion forces. DFT starts from a learned potential's guess (PET-MAD or PET-OMat) where that lies near the starting structure, and from the starting structure too where the guess goes far. A few collinear magnetic orders are tried wherever a moment survives, and the relaxation keeps the starting symmetry unless such an order lowers it. All this is at 0 K, for perfectly ordered crystals, without zero-point energy, spin–orbit coupling or a Hubbard U.", "caveats": ["Holding 4f in the core leaves false steps in formation energy. Beyond La's own error against measurement, our sesquioxides in plain r²SCAN are bound too weakly by 0.4 eV for each Pr, 0.25 for Nd and 0.1 for Sm, and too strongly by up to 0.1 for Tb to Er and 0.2 for Tm.", "The steps are smaller in alloys. The energy above competing phases mostly cancels these steps. A frozen 4f shell overstates the lanthanides' contraction. In our r²SCAN tests against measured cells, insulators' volumes were typically 2% too large with Pr or Nd and 1 to 2% too small with Dy to Tm, against 0.5% too large with Y, La or Lu.", "Our PAW files hold the 4f electrons of Er in the core, as those of a trivalent ion, so its 4f moments and levels are left out unless a method treats that shell by name."]}, "notes": ["Er is calculated as trivalent, with its 4f electrons held in the core, so their moment and levels are left out. Its PAW file is pslibrary's, regenerated by Quantum ESPRESSO 7.5's atomic code with an added f projector that was set by agreement with VASP.", "Holding 4f in the core leaves false steps in formation energy. Beyond La's own error against measurement, our sesquioxides in plain r²SCAN are bound too weakly by 0.4 eV for each Pr, 0.25 for Nd and 0.1 for Sm, and too strongly by up to 0.1 for Tb to Er and 0.2 for Tm. Gd's and Lu's, with 4f in the valence, are 0.15 and 0.2 too weak on that scale. The steps are smaller in alloys. The energy above competing phases mostly cancels these steps. A frozen 4f shell overstates the lanthanides' contraction. In our r²SCAN tests against measured cells, insulators' volumes were typically 2% too large with Pr or Nd and 1 to 2% too small with Dy to Tm, against 0.5% too large with Y, La or Lu."], "values": {"volume_Å3_per_atom": 16.58, "density_g_per_cm3": 18.84, "band_gap_eV": 0.0, "band_gap_with_spin_orbit_eV": 0.0, "magnetic_order_without_4f_moments": "none"}, "structure": {"cell": {"a": 4.048}, "sites": [["Er", "1a", 0, 0, 0], ["Pt", "3c", 0, 0.5, 0.5]], "relaxed_in": "r²SCAN+rVV10", "starting_structure": "a measured one from the Crystallography Open Database", "before_relaxation": {"space_group": "Pm-3m", "cell": {"a": 4.052}, "sites": [["Er", "1a", 0, 0, 0], ["Pt", "3c", 0, 0.5, 0.5]]}}, "measured": ["Measured at an unlisted temperature: a = 4.052 Å (Erdmann and Keller, Journal of Solid State Chemistry 7, 40, 1973; COD 1524324). The relaxed volume is 0.3% smaller."], "notes_on_the_results": {"notes": ["Relaxed ErPt₃: space group Pm-3m, 4 atoms in the primitive cell, 16.58 Å³ per atom, 18.84 g/cm³", "Neighbours: Er has 12 Pt at 2.86 Å [cuboctahedron]. Pt has 4 Er at 2.86 Å and 8 Pt at 2.86 Å [cuboctahedron].", "Formation energy: −1.160 eV per atom, from hcp Er (space group P6_3/mmc) and fcc Pt (space group Fm-3m).", "Magnetism: no moments. No lower state came from starting with parallel spins. Er's 4f moment is left out, since its 4f electrons are held in the core.", "Band gap (r²SCAN+rVV10): none, so it is a metal. The density of states at the Fermi level, averaged over about 0.1 eV, is 0.71 per eV per atom.", "In VASP's r²SCAN it is a metal with spin–orbit coupling and without it. The coupling raises the density of states at the Fermi level by 0.02 per eV per atom, which would take the value in our DFT code's r²SCAN+rVV10 to 0.73.", "In VASP's r²SCAN the coupling raises the formation energy by 0.037 eV per atom, which would take the value in our DFT code's r²SCAN+rVV10 to −1.123."]}, "run_times": {"this_calculation": ["The learned potential PET-OMat, first guess at the structure, which DFT may not use (4 atoms): 12 s on 4 vCPUs (Intel Xeon).", "Our DFT code, r²SCAN+rVV10 single point, 4 runs (4 atoms): from 3 s to 6 s (both of those: 500 k-points, spin-polarised, light settings) on 4 vCPUs (AMD EPYC), summing to 17 s.", "Our DFT code, r²SCAN+rVV10 relaxation (4 atoms, 9×9×9 k-mesh, 4 steps): 5 s on 4 vCPUs (AMD EPYC).", "Our DFT code, r²SCAN+rVV10 relaxation (4 atoms, 3,456 k-points, 6 steps): 5 s on 16 vCPUs (AMD EPYC).", "Our DFT code, r²SCAN+rVV10 single point with band energies (4 atoms, 686 k-points, bands at 140 k-points): 5 s on 4 vCPUs (AMD EPYC)."]}}